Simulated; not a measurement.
{"formula": "MnNb2O6", "space_group": "Pbcn", "property": "lattice thermal conductivity", "of": {"temperature_K": 600}, "method": {"name": "the phonons' Boltzmann equation with three-phonon, four-phonon and isotope scattering but none by spins, and wave-like tunnelling between branches, on forces from r²SCAN+U", "program": "The DFT code, phono3py 4.13 and FourPhonon 1.3, with our own scripts for the force constants", "known_error": "In our test of r²SCAN near 300 K on 7 crystals with such strongly damped phonons, it was typically a factor of 1.4 from the measured value, and mostly too low. None of those was a metal or a magnet, or held hydrogen."}, "notes": ["The conductivity is a mean over directions, for the perfect lattice as it is at 0 K, whether or not that survives to this temperature.", "The force constants were fitted to the forces in 20 randomly displaced supercells, with Born charges found by perturbation theory with PBEsol+U, on the crystal as relaxed in that, with a U of 3.9 eV on Mn.", "The strongest bonds set the cubic forces' share, which says little of a loosely held atom.", "The carriers' medians are weighted by the heat that each mode carries, and that of the free path needn't be the product of the other two. These medians follow whichever modes still carry the heat, so more scattering can raise them.", "Branches are counted from the lowest at each wavevector.", "The phonons' mesh has 147 wavevectors, and a listed mode's share of the heat is that of all its equivalent wavevectors together. The modes nearest Γ also stand for the longer waves that the mesh misses, so their shares, and those of the lowest frequencies, depend on the mesh.", "Tunnelling between branches is in the conductivity, and is left out of the shares of the heat and of the medians.", "The grains' walls are taken to scatter every phonon. The values by axis within one grain have the bulk crystal's tunnelling.", "An element's sites are numbered in the order in which the structure lists them.", "The heat capacity and the diffusivity too are the vibrations' alone.", "Wavevectors q are in the reciprocal axes of the conventional cell.", "The remaining notes are on the crystal's structure and ground state.", "In our tests on oxides of divalent Mn or Ni, the gap in r²SCAN with a U was mostly too narrow, by up to 1.8 eV.", "r²SCAN+U can choose the wrong magnetic order, or give one to a crystal that really has none."], "caution": "Some of these results are doubtful; see the notes after them.", "values": {"conductivity_W_per_m_K": 3.0, "conductivity_by_axis_W_per_m_K": {"a": 2.5, "b": 2.5, "c": 3.9}, "isotopically_pure_conductivity_W_per_m_K": 3.0, "conductivity_in_100_nm_grains_W_per_m_K": 2.6, "conductivity_by_axis_within_one_100_nm_grain_W_per_m_K": {"a": 2.1, "b": 2.2, "c": 3.5}, "frequency_below_which_heat_is_carried_in_100_nm_grains_cm-1": {"50%": 80, "90%": 264}, "percent_of_heat_by_the_lowest_three_branches_in_100_nm_grains": 52, "lattice_thermal_diffusivity_mm2_per_s": 0.92, "isochoric_heat_capacity_MJ_per_m3_K": 3.24, "heat_carriers": {"median_free_path_nm": 12, "median_speed_km_per_s": 3.0, "median_lifetime_ps": 3.7, "percent_of_heat_capacity_that_carries_half_the_heat": 0.71}, "frequency_below_which_heat_is_carried_cm-1": {"50%": 69, "90%": 223}, "percent_of_heat_by_frequency_cm-1": {"0 to 50": 34, "50 to 100": 36, "100 to 150": 11, "150 to 200": 7, "200 to 250": 3, "250 to 300": 2, "300 to 350": 1, "350 to 400": 1, "over 400": 5}, "percent_of_heat_by_branch": {"1": 23, "2": 19, "3": 17, "4": 5, "5": 8, "6": 3, "7 to 108": 26}, "modes_that_carry_the_most_heat": [{"branch": 1, "at": "q = (1/3, 1/7, 0)", "equivalent_wavevectors": 4, "frequency_cm-1": 35, "speed_km_per_s": 3.0, "lifetime_ps": 23, "percent_of_heat": 3.8}, {"branch": 3, "at": "q = (0, 0, 1/7)", "equivalent_wavevectors": 2, "frequency_cm-1": 64, "speed_km_per_s": 6.2, "lifetime_ps": 7.3, "percent_of_heat": 3.8}, {"branch": 3, "at": "q = (1/3, 0, 0)", "equivalent_wavevectors": 2, "frequency_cm-1": 49, "speed_km_per_s": 6.0, "lifetime_ps": 8.4, "percent_of_heat": 3.3}, {"branch": 1, "at": "q = (1/3, 0, 1/7)", "equivalent_wavevectors": 4, "frequency_cm-1": 39, "speed_km_per_s": 3.1, "lifetime_ps": 16, "percent_of_heat": 3.1}, {"branch": 1, "at": "q = (1/3, 1/7, 1/7)", "equivalent_wavevectors": 8, "frequency_cm-1": 48, "speed_km_per_s": 3.1, "lifetime_ps": 8.4, "percent_of_heat": 3.0}, {"branch": 3, "at": "q = (0, 1/7, 0)", "equivalent_wavevectors": 2, "frequency_cm-1": 49, "speed_km_per_s": 5.8, "lifetime_ps": 6.9, "percent_of_heat": 2.6}, {"branch": 1, "at": "q = (0, 0, 1/7)", "equivalent_wavevectors": 2, "frequency_cm-1": 35, "speed_km_per_s": 3.7, "lifetime_ps": 14, "percent_of_heat": 2.5}, {"branch": 2, "at": "q = (0, 1/7, 0)", "equivalent_wavevectors": 2, "frequency_cm-1": 30, "speed_km_per_s": 3.5, "lifetime_ps": 18, "percent_of_heat": 2.5}], "heat_capacity_weighted_anharmonic_linewidth_percent_of_frequency": 4.3, "cubic_forces_at_classical_thermal_displacements_percent_of_harmonic": 21, "four_phonon_percent_of_heat_carrying_phonons_scattering": 8, "tunnelling_percent_of_conductivity": 29}, "structure": {"cell": {"a": 14.459, "b": 5.786, "c": 5.08}, "sites": [["Mn", "4c", 0, 0.1776, 0.25], ["Nb", "8d", 0.1621, 0.3181, 0.7584], ["O", "8d", 0.0817, 0.117, 0.9047], ["O", "8d", 0.0987, 0.4005, 0.4397], ["O", "8d", 0.2444, 0.3723, 0.0866]], "relaxed_in": "r²SCAN+U (U = 1.7 eV on Mn)", "starting_structure": "a measured one from the Crystallography Open Database"}, "ground_state": {"method": "r²SCAN+U", "program": "dft", "energy_above_hull_meV_per_atom": 0, "magnetic_order": "antiferromagnetic"}, "notes_on_the_results": {"notes": ["The forces are those of the antiferromagnetic state that was calculated, at 0 K. Its spins then have less symmetry than the crystal, so the fit averages the force constants over their domains, and misses the harmonic forces by 0.4%. Heat that the spins carry is left out, and so is their scattering of phonons. That scattering would lower the lattice's part, above all where the spins are disordered. In our test at 300 K, MnF₂, MnO and MnTe, and NiO and Fe₂O₃ with a U, came out at 0.7 to 1.4 times their measured conductivities, but Cr₂O₃ at 3.4 times.", "The conductivity would be 6% higher without four-phonon scattering, and unchanged in the relaxation-time approximation.", "Our own correction for the longest sound waves, which phono3py's mesh samples poorly, gives 12% of the conductivity.", "Tunnelling isn't calculated again for the mean values without four-phonon scattering, with one isotope of each element and in grains, but is held at 0.86 W/(m K).", "By the fitted force constants, the lowest optical mode at Γ is 67 cm⁻¹, moving the atoms mostly along b, with 71% of its kinetic energy on Nb and 29% on O (13% on O3); and the lowest mode of the waves that double the cell, at q = (1/2, 0, 0), is 38 cm⁻¹, moving the atoms mostly along b, with 57% of its kinetic energy on Nb, 28% on O and 15% on Mn. Under 40 cm⁻¹ the fit can be off by tens of cm⁻¹, and can hide a weak instability.", "At 600 K its phonons are strongly damped. Heat then also shifts their frequencies, which is left out, and can change the value by a third or more.", "A separate calculation of its harmonic spectrum, by frozen waves, found no imaginary mode at its own wavevectors."]}, "run_times": {"this_property": ["Drawing of randomly displaced supercells: 4 s on 4 vCPUs (AMD EPYC).", "r²SCAN+U single point, 24 runs (spin-polarised): from 41 s (216 atoms, 1 k-point) to 6.1 min (360 atoms, 2 k-points) on 16 vCPUs, summing to 60 min.", "PBEsol+U single point, 2 runs (72 atoms, spin-polarised): 36 s (48 k-points) and 57 s (12 k-points) on 16 vCPUs (AMD EPYC).", "PBEsol+U relaxation (72 atoms, 12 k-points, spin-polarised, 6 steps): 39 s on 16 vCPUs (AMD EPYC).", "PBEsol+U single point with band energies, 3 runs (72 atoms, 48 k-points, spin-polarised): from 55 s (bands at 20 k-points) to 85 s (bands at 50 k-points) on 16 vCPUs (AMD EPYC), summing to 3.6 min.", "PBEsol+U DFPT permittivity and Born charges with their ground state (72 atoms, 20 k-points, 24-point k-mesh for the field's response in a reduced basis, spin-polarised): 22 min on 32 vCPUs (AMD EPYC).", "phono3py and FourPhonon, phonon Boltzmann transport with three-phonon scattering and randomly sampled four-phonon processes, after a fit of force constants to given forces (36 atoms, 147 three-phonon q-points): 9.1 min on 16 vCPUs (AMD EPYC).", "Together these used 32 vCPU-hours."]}}